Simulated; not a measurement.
{"formula": "BiIn2GaS6", "space_group": "P2_1/m", "property": "point defect", "of": {"defect": "S vacancy", "site": ["S", "2e", 0.0109, 0.25, 0.7803]}, "method": {"name": "HSE06 supercell at one k-point, with the atoms held where r²SCAN+rVV10 left them after a search in PBEsol, and corrected for its size", "program": "VASP 6.6.1, with our DFT code for the band gap and the permittivities, and pydefect 0.10.1 for the correction", "known_error": "Seven anion vacancies' levels were 0.5 eV from measured ones on average."}, "notes": ["In such a compound of Bi, HSE06's gap may be too wide as well as too narrow, and the levels' depths err with it.", "The remaining notes are on the crystal's structure and ground state.", "Without spin–orbit coupling, the gap in r²SCAN+rVV10 of a compound of Pb, Bi or Po can be far wider than the real one, as it is in PbTe and Bi₂Te₃.", "With spin–orbit coupling a gap in r²SCAN+rVV10 is usually too narrow, so it needn't be nearer the real one than the gap without."], "caution": "Some of these results are doubtful; see the notes after them.", "structure": {"cell": {"a": 11.186, "b": 3.8, "c": 12.283, "beta": 116.81}, "sites": [["Bi", "2e", 0.0936, 0.25, 0.388], ["In", "2e", 0.2401, 0.25, 0.7764], ["In", "2e", 0.4498, 0.25, 0.3563], ["Ga", "2e", 0.6666, 0.25, 0.9058], ["S", "2e", 0.0109, 0.25, 0.7803], ["S", "2e", 0.2381, 0.25, 0.1309], ["S", "2e", 0.4584, 0.25, 0.7336], ["S", "2e", 0.6418, 0.25, 0.0769], ["S", "2e", 0.656, 0.25, 0.5688], ["S", "2e", 0.8593, 0.25, 0.396]], "relaxed_in": "r²SCAN+rVV10", "starting_structure": "a calculated one from the Materials Project"}, "values": {"host_band_gap_eV": 2.72, "stable_charges": [2, 0, -2], "further_charges_may_be_stable": true, "transition_levels": [{"charges": "+2/0", "above_valence_band_eV": 1.5, "below_conduction_band_eV": 1.22}, {"charges": "0/-2", "above_valence_band_eV": 2.08, "below_conduction_band_eV": 0.63}]}, "ground_state": {"method": "r²SCAN+rVV10", "program": "our DFT code", "energy_above_hull_meV_per_atom": 0, "magnetic_order": "none"}, "notes_on_the_results": {"notes": ["Charges from +2 to −4 were calculated, in a supercell of 60 atoms whose images lie 11.2 Å apart. There, at one mean-value k-point, away from Γ, VASP relaxed 25 defect structures with PBEsol, and then, with r²SCAN+rVV10, the best at each charge that the defect held. A relaxation stops, often at its first step in the second functional, once it is predicted to gain under 4 meV more in the first or 8 meV in the second, and that gain is counted. One that runs out of steps may have up to 50 meV left. The size correction (after Kumagai and Oba) uses a static permittivity of 13 to 25 by axis. Of three sites it is on the one that is lowest at a charge of +2, by 0.18 and 0.37 eV in PBEsol. Its other charges were started only there, and on another site its levels may differ. Of the six sites that S has, only three were calculated.", "VASP then ran HSE06 on seven of the defect's structures and on the perfect cell, with the atoms held. Those are the states that were stable in r²SCAN or might become so, and the hybrid hasn't tested any other charge. The valence-band top is the perfect cell's highest level, moved by r²SCAN's step from its k-point to the true top, and the gap of 2.7 eV is HSE06's by our DFT code. These values leave out spin–orbit coupling, which narrows the ground state's gap by 0.31 eV.", "The study in r²SCAN has these doubts. A charge more negative than −2 would be unusual for this defect, and isn't counted. Whether a charge more negative than −2 is stable isn't known, since that turns on an energy that this method can't give. The hybrid ran only on its structures, so a level beside a charge of −3 isn't settled here either.", "As the Fermi level rises through the gap, the defect's charge seems to go from +2 to 0, then −2, then −3. (+2/0) lies 1.50 eV above the valence-band top and 1.22 eV below the conduction-band bottom. It takes more than one electron at once (negative U), and there the charge +1 lies 0.24 eV higher. (0/−2) lies 2.08 eV above the valence-band top and 0.63 eV below the conduction-band bottom. It takes more than one electron at once, but there the charge −1 lies 0.09 eV higher, so near that a negative U isn't shown. (−2/−3) isn't settled, and came out 2.44 eV above the valence-band top and 0.28 eV below the conduction-band bottom.", "Counting from the valence-band top, the study from r²SCAN+rVV10's energies, in the same gap, has (+2/0) at 1.43 eV; (0/−2) at 2.12 eV; (−2/−3) at 2.34 eV. Not all of that study's levels are settled.", "At a charge of +2, its nearest In (at first 2.59 Å away) moves about 0.3 Å outwards, and its 2 nearest Bi (at first 2.66 Å away) move about 0.35 Å outwards. At a charge of 0, its nearest In (at first 2.59 Å away) moves about 0.75 Å inwards, and its 2 nearest Bi (at first 2.66 Å away) move by up to 0.3 Å outwards and 0.2 Å inwards. At a charge of −2, one Bi atom nearby moves 1.4 Å towards the site, and then has 2 S at 2.70 to 3.07 Å, 1 In at 2.90 Å and 1 Bi at 3.12 Å. At a charge of −3, with one unpaired electron and 77% of the atoms' spin on one Bi, one Bi atom nearby moves 2.7 Å, into the empty site, and then has 1 In at 2.85 Å, 1 Bi at 2.99 Å and 2 S at 3.47 Å.", "That near the conduction-band bottom, and at so high a charge, (−2/−3) may not lie in the gap at all, given the error of the correction for the cell's size. At a charge of −3 the defect has more electrons than its kind usually holds. The extra electrons may be trapped on the host's atoms beside it, and no run shows whether they would be lower if trapped far away.", "At a charge of −3 it has in effect become Bi on S's site beside a vacancy of Bi. No barrier to that change was calculated, so a plain vacancy may persist, with other levels. Only the nearest neighbours are listed, so longer bonds may be left out."]}, "run_times": {"this_property": ["Our DFT code, r²SCAN single point, 2 runs (20 atoms): 8 s (24 k-points) and 22 s (84 k-points) on 4 vCPUs (AMD EPYC 9R45).", "Our DFT code, r²SCAN single point with band energies, 5 runs (20 atoms): from 17 s (24 k-points, bands at 45 k-points) to 27 s (24 k-points, bands at 57 k-points) on 4 vCPUs, summing to 1.8 min.", "Our DFT code, HSE06 single point with band energies (20 atoms, 20 k-points, bands at 5 k-points): 2.4 min on 32 vCPUs (AMD EPYC).", "Our DFT code, r²SCAN DFPT Γ-point phonons, permittivity and Born charges with their ground state (20 atoms, 40 k-points, further k-points of its own for the field's response): 2.2 min on 16 vCPUs (Intel Xeon).", "pydefect, finite-size charge corrections, 33 runs: 1 to 4 s each on 4 vCPUs, summing to 91 s.", "Its runs, timed or not, include those on the perfect crystal, and the semilocal search for the defect's structures."]}}